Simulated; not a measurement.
{"formula": "KTaP2O6(P2O7)", "space_group": "P2_12_12_1", "property": "orbital make-up of the electronic states", "method": {"name": "r²SCAN, with Löwdin's projections of the states", "program": "our DFT code", "known_error": "In our tests on 61 crystals, our DFT code and VASP agreed within 0.05 eV on a centre and 1 point on a share nine times in ten, but another choice of orbitals often changes a share by 10 to 60% of itself, and typically moves a centre by 0.1 eV, or by 0.3 for an early metal's d and 0.7 for a metal's p."}, "notes": ["Our DFT code projects the states on free atoms' orbitals, made orthogonal by Löwdin's method, and our own script averages over energy, so counts and shares are approximate.", "A shell's centre is the mean energy of the middle 80% of its filled states, over all its element's atoms, and its marks are the means around their 10% and 90% points. Its count includes its share of the bonds, so a formally empty shell has one too.", "What a shell has below the lowest energy that is counted, as in the 2s bands of N, O and F, is left out, so its count can be short.", "Energies are from the valence-band top, and states are counted down to −12 eV, or −17 for K 3p. A shell may have gaps between its marks, so its centre is a mean and needn't be a level. Weight in a distant band can pull a mark far out, and the centre too.", "The shares of the highest filled and the lowest empty state are means over any states that are degenerate with them. Those within 0.3 eV can differ, since a flatter band nearby can outweigh that state.", "The rest of the states lies in shells that aren't named, such as most elements' outer s, or in no orbital, as between the atoms. Most metals' empty p shells aren't projected on, so their neighbours' counts and shares take in part of that weight.", "These states are calculated without spin–orbit coupling, which would split Ta 5d.", "The remaining notes are on the crystal's structure and ground state.", "In a wide-gap oxide of Ti, V, Nb, Ta, Mo or W, the gap in r²SCAN is typically 0 to 15% below the measured edge of absorption, by our tests.", "With spin–orbit coupling a gap in r²SCAN is usually too narrow, so it needn't be nearer the real one than the gap without."], "caution": "The crystal's structure or ground state is in some doubt; see the notes after the results.", "values": {"filled_shells": {"K 3p": {"electrons_per_atom": 6.0, "centre_eV": -9.28, "lower_mark_eV": -9.4, "upper_mark_eV": -9.1}, "Ta 5d": {"electrons_per_atom": 2.3, "centre_eV": -4.89, "lower_mark_eV": -8.2, "upper_mark_eV": -2.1}, "P 3p": {"electrons_per_atom": 1.1, "centre_eV": -5.44, "lower_mark_eV": -9.7, "upper_mark_eV": -1.3}, "O 2p": {"electrons_per_atom": 5.0, "centre_eV": -2.87, "lower_mark_eV": -7.4, "upper_mark_eV": -0.3}}, "shares_within_0.3_eV_of_the_valence_band_top_percent": {"O 2p": 95, "P 3p": 2, "Ta 5d": 1, "the rest": 2}, "shares_within_0.3_eV_of_the_conduction_band_bottom_percent": {"Ta 5d": 70, "O 2p": 19, "P 3p": 4, "the rest": 6}, "shares_of_the_highest_filled_state_percent": {"O 2p": 96, "P 3p": 1, "Ta 5d": 1, "the rest": 2}, "shares_of_the_lowest_empty_state_percent": {"Ta 5d": 69, "O 2p": 17, "P 3p": 7, "the rest": 7}}, "structure": {"cell": {"a": 7.072, "b": 8.453, "c": 17.972}, "sites": [["K", "4a", 0.2402, 0.2006, 0.024], ["Ta", "4a", 0.2273, 0.7812, 0.7906], ["P", "4a", 0.0587, 0.7868, 0.073], ["P", "4a", 0.0803, 0.3921, 0.5729], ["P", "4a", 0.0992, 0.8418, 0.3207], ["P", "4a", 0.0984, 0.4005, 0.8344], ["O", "4a", 0.0083, 0.2688, 0.5119], ["O", "4a", 0.0052, 0.8328, 0.8542], ["O", "4a", 0.042, 0.557, 0.5543], ["O", "4a", 0.0523, 0.8414, 0.4], ["O", "4a", 0.0683, 0.3005, 0.2317], ["O", "4a", 0.0833, 0.8321, 0.7022], ["O", "4a", 0.0989, 0.399, 0.9158], ["O", "4a", 0.1168, 0.2394, 0.3828], ["O", "4a", 0.1346, 0.563, 0.7976], ["O", "4a", 0.15, 0.9361, 0.0919], ["O", "4a", 0.185, 0.9974, 0.2905], ["O", "4a", 0.1978, 0.6384, 0.0787], ["O", "4a", 0.2436, 0.7075, 0.2961]], "relaxed_in": "r²SCAN", "starting_structure": "a calculated one from the Materials Project"}, "ground_state": {"method": "r²SCAN", "program": "our DFT code", "energy_above_hull_meV_per_atom": 0, "magnetic_order": "none"}, "notes_on_the_results": {"notes": ["The highest energy at which K 3p holds most of the states is −9.07 eV, with no empty range between that and the next filled states.", "The remaining notes are on the crystal's structure and ground state.", "The ground state's band edges weren't searched for again with spin–orbit coupling, so its gap with that may be too wide."]}, "run_times": {"this_property": ["Our DFT code, r²SCAN single point with density of states (76 atoms, 36 k-points, 224-point k-mesh for the density of states): 10 min on 16 vCPUs (AMD EPYC)."]}}